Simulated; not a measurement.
{"formula": "FeOCl", "space_group": "Pmmn", "property": "how the gap and the moments change with volume and pressure", "method": {"name": "a calculation under pressure, starting from the crystal as relaxed in PBE+D3", "program": "our DFT code", "run_in": "PBE+D3", "as_run": ["Our DFT code calculated the response to pressure, in PBE+D3."], "in_general": "The crystal is held at 2% less and more volume, or 1% if its gap is narrow, with its shape and atoms relaxed, in the ground state's own method and magnetic order. The gap is that method's own, and not a hybrid's. No slope counts where the two sides differ widely, as when another band edge or spin state takes over. Our DFT code or VASP gives each cell's forces, stress, moments and levels. Our DFT code relaxes the atoms, and our own scripts do so for VASP, whose stress they correct for its cutoff. They also choose the cells and take differences."}, "caution": "Some of these results are doubtful; see the notes after them.", "structure": {"origin_choice": 2, "cell": {"a": 3.361, "b": 3.667, "c": 7.948}, "sites": [["Fe", "2a", 0.25, 0.25, 0.1198], ["O", "2b", 0.25, 0.75, 0.0516], ["Cl", "2b", 0.25, 0.75, 0.6728]], "relaxed_in": "PBE+D3", "starting_structure": "a measured one from the Crystallography Open Database"}, "values": {"gap's_slope_with_the_logarithm_of_the_volume_in_eV": 0.81, "gap's_slope_with_pressure_in_meV_per_GPa": -35.8, "least_direct_gap's_slope_with_the_logarithm_of_the_volume_in_eV": 0.71, "growth_of_the_moments_for_1%_more_volume_in_%": 0.12, "bulk_modulus_under_hydrostatic_pressure_in_GPa": 23}, "notes_on_the_results": {"notes": ["Our DFT code calculated the response to pressure, in PBE+D3.", "Under pressure: with 1% less and more volume (steps of 0.01 in ln V), and the shape and atoms relaxed, in the same magnetic order, the pressure changes by +0.24 and −0.21 GPa, which is a bulk modulus of 22.6 GPa. Each 1% of volume changes a by 0.07%, b by 0.08% and c by 0.85%.", "The PBE+D3 gap changes by −8 meV when squeezed and by +8 meV when stretched, so dE/d ln V is 0.81 eV and dE/dP is −35.8 meV per GPa.", "The least direct gap changes by −7 meV when squeezed and by +7 meV when stretched, so its dE/d ln V is 0.71 eV and its dE/dP is −31.6 meV per GPa.", "The integral of the spin density's size, which is 1.31 μB per atom, changes by −0.12% when squeezed and by +0.12% when stretched, so d ln m/d ln V is 0.12."], "on_the_method": {"caveats": ["D3's coefficients change steeply with this crystal's size, which may have given it a false cell, energy, modulus or magnetic order."]}}, "run_times": {"this_calculation": ["Our DFT code, PBE+D3 relaxation in a fixed cell, 7 runs (12 atoms, 224 k-points, spin-polarised): from 4 s (1 step) to 42 s (5 steps) on 16 vCPUs (AMD EPYC), summing to 2.2 min.", "Our DFT code, PBE+D3 single point with band energies, 3 runs (12 atoms, 224 k-points, spin-polarised): from 13 s (bands at 213 k-points) to 28 s (bands at 231 k-points) on 16 vCPUs (AMD EPYC), summing to 66 s.", "Together these used 53 vCPU-minutes."]}}